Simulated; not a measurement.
{"formula": "LaB3O6", "space_group": "C2/c", "property": "quasiparticle band gap", "method": {"name": "G₀W₀ from r²SCAN, without phonons or spin–orbit coupling, but for the values that name the coupling", "program": "dft", "known_error": "In our tests on 11 crystals to which it gave over 7 eV, G₀W₀ from r²SCAN missed the measured band gap by 0.45 eV on average and by up to 0.9, and was too wide in all five oxides and too narrow in three of four fluorides."}, "notes": ["r²SCAN puts the empty f levels of La among the d levels and mixes the two, which GW on fixed orbitals can't undo. Where those states form the conduction bottom, the gap can come out too wide. In our tests on eleven such crystals, a start from HSE06 gave from 0.7 eV less to 0.5 more than one from r²SCAN, and 0.2 less in the median, where in other wide gaps it gives 0.2 to 0.5 more.", "The quasiparticles' weights and the gaps between the same states are interpolated between the mesh's points, where other states can leak into them, and so are only rough.", "For the gap with spin–orbit coupling, each band edge is moved as the coupling moves it in r²SCAN.", "Excitons absorb light below this gap: by some tens of meV in a covalent semiconductor, by up to several tenths of an eV in an oxide, and by 1 to 4 eV where molecular ions or separate groups, such as NO₂⁻ or VO₄³⁻, hold them.", "The DFT code gives the quasiparticle levels, and our own scripts extrapolate them in plane waves and k-points and interpolate them onto a denser mesh of k-points.", "Coordinates of k are in the reciprocal axes of the conventional cell."], "caution": "Some of these results are doubtful; see the notes after them.", "values": {"band_gap_eV": 8.83, "gap_type": "indirect, but nearly direct", "valence_top_at": "near k = (0, 0.78, 0)", "conduction_bottom_at": "Γ", "least_direct_gap_eV": 8.88, "least_direct_gap_at": "Γ", "numerical_error_eV": 0.11, "quasiparticle_weight_at_valence_top": 0.8, "quasiparticle_weight_at_conduction_bottom": 0.86, "gap_between_the_same_states_in_r²SCAN_eV": 6.62, "gap_between_the_same_states_with_bare_exchange_eV": 16.6, "band_gap_with_spin_orbit_eV": 8.79, "least_direct_gap_with_spin_orbit_eV": 8.84}, "structure": {"cell": {"a": 9.943, "b": 8.177, "c": 6.515, "beta": 127.09}, "sites": [["La", "4e", 0, 0.1994, 0.25], ["B", "4e", 0, 0.7784, 0.25], ["B", "8f", 0.2264, 0.4304, 0.08], ["O", "8f", 0.1029, 0.3123, 0.9893], ["O", "8f", 0.1062, 0.1142, 0.7163], ["O", "8f", 0.2012, 0.4162, 0.4957]], "relaxed_in": "r²SCAN", "starting_structure": "a measured one from the Crystallography Open Database"}, "ground_state": {"method": "r²SCAN", "program": "dft", "energy_above_hull_meV_per_atom": 7, "band_gap_eV": 5.43, "magnetic_order": "none"}, "notes_on_the_results": {"notes": ["Other k-points, in another valley or along a flat band, lie so near an edge in energy that whether the gap is direct is too close to tell. Taken at face value, the valence band is 0.05 eV lower at Γ than at a point near k = (0, 0.78, 0).", "G₀W₀ changes the order of the bands at the bottom's k-point: another state there starts 1.17 eV lower in r²SCAN, but G₀W₀ lifts it further.", "On 27 k-points, with the screening and the empty bands cut off at 100 eV, G₀W₀'s gap is an unconverged 8.18 eV. Extrapolating the mesh, from 16 and 27 points, changes that by −0.03 eV. Extrapolating the basis, by runs with harder PAW files and cutoffs of up to 260 eV on a coarser mesh, and by a remainder that is fitted to higher cutoffs in small cells, changes it by +0.68 eV. An edge lies between the mesh's points, where the correction is interpolated. The numerical error is about ±0.11 eV, mostly from the basis.", "Leaving out phonons usually makes so wide a gap wider than the real one, but G₀W₀ itself can fall short here, and the two errors then partly cancel: against measured gaps with the phonons' narrowing removed, G₀W₀ from r²SCAN was 0.3 eV too narrow in MgO and 0.9 in LiF."]}, "run_times": {"this_property": ["G₀W₀@r²SCAN quasiparticle energies with their ground state, 4 runs (20 atoms): from 10 s (3 k-points, 536 bands, 100 eV screening cutoff) to 29 s (16 k-points, 536 bands, 100 eV screening cutoff) on 4 vCPUs (AMD EPYC), summing to 80 s.", "G₀W₀@r²SCAN quasiparticle energies with their ground state, 2 runs (20 atoms): 23 s (3×3×3 k-mesh, 536 bands, 100 eV screening cutoff) and 27 s (3 k-points, 2,067 bands, 260 eV screening cutoff) on 16 vCPUs (AMD EPYC).", "r²SCAN single point with band energies, 2 runs (20 atoms, 48 k-points): 9 s (bands at 12 k-points) and 9 s (bands at 3 k-points) on 4 vCPUs (AMD EPYC).", "r²SCAN+SOC single point with band energies (20 atoms, 48 k-points, with a search for the band edges over many further k-points): 9 s on 16 vCPUs (AMD EPYC).", "Together these used 22 vCPU-minutes."]}}